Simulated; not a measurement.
{"formula": "C6H14N8NiO2", "space_group": "P2_1/c", "property": "relaxed structure and formation energy", "method": {"name": "r²SCAN+rVV10", "program": "dft", "known_error": "On molecular and organic crystals with hydrogen in our tests, none with a Hubbard U, it put 14 formation energies 0.1 eV per atom below their measured enthalpies, and made volumes 5% too small, on average. Its competing phases and elements may have used any of our builds. Put on one zero, their energies agreed within 0.13 meV per atom in nine of ten, but about one magnetic run in fifty ended in another state."}, "notes": ["DFT took every step of the relaxation. No distortion of lower symmetry was looked for, except any that an order of spins or orbitals brings, so the crystal may be unstable against one.", "The hull is built from a list of measured and predicted phases of these elements, in the same method. Most of those were relaxed by a learned potential and then loosely by DFT, which in a few left the potential's cell as it was.", "In our tests the cohesive energies of 22 transition metals missed by 0.4 eV per atom on average, and a compound carries its elements' errors in proportion.", "The formation energy leaves out zero-point energy, which matters with so much hydrogen, and in our tests those of compounds rich in N–H bonds lay 0.06 to 0.19 eV per atom below their measured enthalpies.", "The cohesive energy is relative to free atoms, and not to free molecules.", "An organic compound can lie far above the hull and still keep, since its bonds change only over high barriers.", "The groups are judged by their atoms' distances, and leave out bonds to metals.", "A label such as C1 counts that element's sites, in the structure's order.", "The formation energy is relative to ferromagnetic fcc Ni, graphite, O₂ molecules, N₂ molecules and H₂ molecules.", "Our list of phases has no other structure of this formula, so none was compared."], "caution": "Some of these results are doubtful; see the notes after them.", "values": {"formation_energy_eV_per_atom": -0.128, "energy_above_hull_meV_per_atom": 271, "cohesive_energy_eV_per_atom": 4.25, "band_gap_eV": 1.46, "gap_is_direct": false, "least_direct_gap_eV": 1.55, "density_g_per_cm3": 1.82, "volume_Å3_per_atom": 8.52, "magnetic_order": "none", "covalent_groups_of_non_metals_per_formula_unit": {"C3H7N4O": 2}, "dimensions_of_bonding": 0, "is_polar": false, "nearest_neighbours_Å": {"N–H": 1.01, "C–H": 1.09, "O–N": 1.24, "N–N": 1.3, "C–N": 1.32, "Ni–N": 1.84}, "neighbours": {"Ni": "4 N (2 at 1.84 and 2 at 1.85 Å) [NiN₄ square, angles 82 to 98°]", "C1 and C2": "3 H at 1.09 to 1.10 Å and 1 N at 1.45 to 1.46 Å", "C3": "3 N (1 at 1.32, 1 at 1.34 and 1 at 1.39 Å)", "O": "1 N at 1.24 Å", "N1": "1 O at 1.24 Å, 1 N at 1.30 Å (O–N–N 118°) and 1 Ni at 1.85 Å", "N2": "1 H at 1.01 Å, 1 C at 1.32 Å and 1 Ni at 1.84 Å (C–N–Ni 113°)", "N3": "3 C (1 at 1.34, 1 at 1.45 and 1 at 1.46 Å)", "N4": "1 N at 1.30 Å and 1 C at 1.39 Å (N–N–C 108°)", "H1, H2, H3, H4, H6 and H7": "1 C at 1.09 to 1.10 Å", "H5": "1 N at 1.01 Å, facing 1 O at 2.09 Å (N–H···O 157°)"}, "lowest_mixture_of_other_formulas": [{"formula": "C3H6N6", "space_group": "P2_1/c", "share_of_atoms": 0.403, "formation_energy_eV_per_atom": -0.23}, {"formula": "NH4CH2O2N", "space_group": "Ibam", "share_of_atoms": 0.355, "formation_energy_eV_per_atom": -0.731, "structure_is_from": "the Materials Project"}, {"formula": "NH3", "space_group": "P2_13", "share_of_atoms": 0.129, "formation_energy_eV_per_atom": -0.365, "structure_is_from": "the Materials Project"}, {"formula": "C", "share_of_atoms": 0.081}, {"formula": "Ni", "share_of_atoms": 0.032}], "energy_above_that_mixture_meV_per_atom": 271}, "measured": ["Measured at 100 K: a = 5.438 Å, b = 6.677 Å, c = 15.437 Å and β = 96.89° (Bikbaeva et al., Dalton Transactions, 2017; COD 7043560). The relaxed volume is 5.0% smaller. In the measured cell, the relaxed fractional coordinates put every atom but H within 0.09 Å of its measured place, and every H within 0.23 Å. A measured place of H is often rough, above all where it was found with X-rays, which hardly see H and put it too near the atom that it is bonded to.", "Measured: volume 8.97 Å³/atom (100 K, diffraction)."], "structure": {"cell": {"a": 5.458, "b": 6.601, "c": 14.789, "beta": 97.27}, "sites": [["Ni", "2a", 0, 0, 0], ["C", "4e", 0.1912, 0.0503, 0.7929], ["C", "4e", 0.327, 0.1213, 0.3592], ["C", "4e", 0.4236, 0.5772, 0.6029], ["O", "4e", 0.1464, 0.1266, 0.5666], ["N", "4e", 0.1986, 0.1907, 0.0658], ["N", "4e", 0.2409, 0.672, 0.5534], ["N", "4e", 0.3679, 0.1619, 0.8563], ["N", "4e", 0.4026, 0.1312, 0.1134], ["H", "4e", 0.0059, 0.0984, 0.8037], ["H", "4e", 0.1323, 0.0939, 0.3643], ["H", "4e", 0.2196, 0.0836, 0.7224], ["H", "4e", 0.2109, 0.6114, 0.3056], ["H", "4e", 0.2443, 0.6753, 0.0464], ["H", "4e", 0.377, 0.0485, 0.2975], ["H", "4e", 0.4348, 0.0521, 0.4179]], "relaxed_in": "r²SCAN+rVV10", "before_relaxation": {"source": "a measured one from the Crystallography Open Database", "space_group": "P2_1/c", "cell": {"a": 5.438, "b": 6.677, "c": 15.437, "beta": 96.89}, "sites": [["Ni", "2a", 0, 0, 0], ["C", "4e", 0.2026, 0.0501, 0.7935], ["C", "4e", 0.3363, 0.1224, 0.3595], ["C", "4e", 0.4161, 0.5796, 0.6039], ["O", "4e", 0.1369, 0.1293, 0.5703], ["N", "4e", 0.192, 0.1886, 0.0679], ["N", "4e", 0.2404, 0.6701, 0.552], ["N", "4e", 0.3817, 0.1628, 0.8538], ["N", "4e", 0.394, 0.1285, 0.1159], ["H", "4e", 0.0345, 0.076, 0.8076], ["H", "4e", 0.1583, 0.0985, 0.3589], ["H", "4e", 0.2155, 0.0927, 0.7334], ["H", "4e", 0.2385, 0.5934, 0.2992], ["H", "4e", 0.238, 0.6997, 0.0431], ["H", "4e", 0.3955, 0.0545, 0.3097], ["H", "4e", 0.4247, 0.07, 0.4138]]}}, "notes_on_the_results": {"notes": ["Its volume ends 5% smaller than in the measured structure from which it began. The calculation leaves out thermal and zero-point expansion.", "The strongest bonds, judged by their lengths, form separate NiC₆O₂N₈H₁₄ groups, and the shortest contact between those is O–H at 2.09 Å. Between atoms other than H it is O–O at 2.90 Å.", "The relaxed crystal is itself among the listed phases, and the Materials Project or the COD lists a sample in its space group.", "No moments survive from a start with parallel spins.", "The band gap is indirect, from a point near k = (0, 0.25, 0) to the zone-boundary point k = (0.5, 0, 0). The least direct gap lies at the zone-boundary point k = (0.5, 0, 0). Here k is in the reciprocal axes of the conventional cell.", "In our tests on crystals of molecules, so narrow a gap in r²SCAN+rVV10 was typically 40 to 50% narrower than HSE06's."]}, "run_times": {"relaxation_and_ground_state": ["The learned potential PET-OMat, first guess at the structure, which DFT may not use (62 atoms): 39 s on 4 vCPUs (AMD EPYC).", "r²SCAN+rVV10 single point, 2 runs (62 atoms, spin-polarised): 19 s (16 k-points) and 31 s (24 k-points) on 16 vCPUs (Intel Xeon).", "r²SCAN+rVV10 relaxation, 7 runs (62 atoms): from 13 s (12 k-points, 10 steps) to 36 s (24 k-points, 11 steps) on 16 vCPUs, summing to 2.8 min.", "r²SCAN+rVV10 single point with band energies, 2 runs (62 atoms, 24 k-points): 11 s (bands at 25 k-points) and 13 s (bands at 54 k-points) on 16 vCPUs (AMD EPYC).", "Together these used 66 vCPU-minutes."]}}